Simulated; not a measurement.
{"material": "amorphous SiO₂/largely crystalline HfO₂ with an oxide layer of Tl, at 10.9×10¹⁴ cations/cm²", "family": "thinner and thicker dipole layers between amorphous silica and largely crystalline hafnia", "design": {"dopant": "Tl", "codopant": null, "share": 50, "cations": 12}, "added_cations_1e14_per_cm2": {"Tl": 10.88}, "method": "Learned potentials made this structure. NEP89 quenched the two films, and PET-MAD relaxed them, and then, with every mass set to 25 u, melted the middle of the stack at 5000 K, held it at 3200 K for 4.5 ps, cooled it to 1400 K in 9 ps and then to 100 K, and relaxed it. r²SCAN at 500 eV (PAW, Γ point, dipole correction) then relaxed it for up to 12 steps, towards 0.12 eV/Å. Atoms tagged 0 stayed where the potentials put them, and those tagged 2 moved as one body. The undoped stacks' and crystalline oxides' values were calculated beforehand in the DFT code, with the same PAW files. A threshold shift is the vacuum step of a blank, which is the same stack with a layer of HfO₂, less this stack's. The blank's layer has as many cations as this one. What HSE06 adds to the blank is taken from a blank with eight. No cell was tested for whether bonds still join the silica to the hafnia.", "check_against_measurements": "At this dose the method failed its check. With La, Al and Y, mean shifts from the blank were 0.37 V off, where predicting no shift gives 0.29, though the three came out in the measured order. From the stack with no layer, which wasn't the check's zero, they were 0.20 V off. The measured values were interpolated or scaled from other doses, and the other elements and quantities are unchecked at this one. No measured shift was compared for Tl.", "limits": "There is no silicon channel, gate metal or fixed charge, and the layer was put at the interface by hand. The potentials have no explicit long-range electrostatics. PET-MAD's energies favour large dipoles more than r²SCAN's do, so it probably exaggerates differences between layers. The slab's free faces can set its gap. The melt's height is fixed by an assumed volume for each oxide, which the added thickness mostly repeats.", "note": "This is one small glass. Its step scatters from glass to glass by 0.6 to 1.2 V, depending on the layer, so only the mean of many is a prediction. A state's shares are as the DFT code divides it among the atoms, and another division would give other shares.", "zero_of_the_shifts": "The blank only adds HfO₂ to HfO₂, which should shift nothing, yet its vacuum step lies 0.41 ± 0.05 V from that of the stack with no layer, for an unknown cause. So the zero of these shifts is unsure by about that much, and those from the blank were mostly more negative than the measured ones.", "threshold_shift_of_all_cells_V": {"mean": -1.462, "standard_error": 0.076, "cells": 119, "mean_from_the_stack_with_no_layer": -1.042}, "r2SCAN": {"vacuum_step_hafnia_less_silica_eV": 0.379, "slab_gap_eV": 2.73, "highest_filled_state_shares": {"O": 0.61, "Si": 0.0, "Hf": 0.03, "Tl": 0.36}, "lowest_empty_state_shares": {"O": 0.27, "Si": 0.01, "Hf": 0.01, "Tl": 0.71}, "threshold_shift_V": -2.128, "largest_force_left_eV_per_angstrom": 0.097, "dopants": {"Tl": {"effective_coordination_number": 2.72, "oxygen_bond_angstrom": 2.525, "share_of_its_oxygens_on_Si": 0.38, "share_of_its_oxygens_on_Hf": 0.62}}, "Si_O_Si_bridges": 46, "oxygens_on_one_Si": 4, "O_O_bonds": 0}, "structure_from_the_learned_potentials": {"cell_angstrom": [10.5, 10.5, 31.0], "elements": "O Si O O O Si Si Si Si O O Si O O O O Si O O O O O O Si O Si O O O O O Si O O O O Si O O Si O O Si O Si Si O O O Si Si Si Si O Si Si O Si O O O Si Si O O O O O O O O O O Hf O O O Hf Hf Hf O O O Hf O O O O Hf Hf Hf Hf O Hf Hf O O O O O Hf Hf O O O Hf Hf Hf O O O O O O O Hf O O O O O O O Hf O O Hf Hf Hf O O Hf O O O O Hf O O O O O O Hf O Tl Tl Tl O Tl Tl O Tl Tl Tl Tl O O Tl Tl O Tl", "tags": "100111011111110000011000110101110111101010111000010100011101000001110001222211122121211111112122112221212221222211121112211212122111221122112212111111111111111111", "positions_angstrom": [[5.671, 10.364, 12.317], [4.524, 10.298, 6.075], [1.972, 4.996, 6.621], [3.21, 0.14, 9.853], [3.774, 8.535, 12.142], [4.85, 1.111, 13.019], [3.104, 3.962, 7.192], [9.787, 6.411, 12.408], [5.245, 8.947, 11.64], [0.812, 8.875, 10.362], [8.24, 6.004, 12.67], [0.067, 9.04, 13.776], [3.448, 1.299, 12.187], [7.191, 3.587, 10.919], [4.598, 0.019, 7.713], [3.506, 0.895, 5.412], [0.924, 6.164, 7.087], [7.426, 4.479, 6.468], [9.435, 8.549, 8.785], [10.139, 7.488, 13.531], [5.271, 9.068, 10.01], [1.912, 10.171, 7.017], [0.801, 6.593, 8.656], [9.848, 1.529, 6.42], [1.694, 9.103, 13.639], [6.853, 6.321, 11.903], [3.828, 8.836, 5.851], [2.491, 3.885, 13.452], [4.62, 3.964, 6.524], [2.362, 5.129, 11.062], [4.566, 3.654, 10.813], [0.015, 7.655, 9.611], [3.237, 8.404, 8.37], [5.775, 2.46, 12.825], [5.832, 5.188, 12.493], [4.55, 0.89, 14.557], [2.565, 1.206, 10.843], [7.57, 10.186, 7.669], [0.261, 5.129, 12.625], [2.565, 8.672, 6.895], [9.886, 9.814, 12.483], [9.697, 3.078, 6.826], [1.944, 5.121, 12.659], [6.331, 7.825, 12.116], [5.798, 3.698, 11.821], [2.15, 1.126, 6.295], [9.974, 0.565, 7.733], [9.91, 5.659, 6.703], [6.497, 2.114, 7.056], [3.142, 4.045, 10.174], [7.138, 0.727, 6.485], [10.467, 10.114, 11.017], [8.919, 4.444, 7.174], [8.658, 4.427, 8.793], [4.135, 9.626, 8.998], [7.29, 4.619, 9.645], [3.889, 8.011, 14.78], [2.955, 8.063, 13.491], [6.092, 4.233, 8.671], [1.041, 0.802, 11.223], [2.488, 2.455, 7.191], [8.942, 10.105, 8.551], [6.124, 3.7, 7.127], [1.508, 7.546, 6.413], [8.492, 1.073, 5.64], [7.071, 6.085, 10.295], [9.178, 0.128, 10.109], [9.853, 6.838, 10.842], [3.309, 4.565, 8.657], [6.03, 0.002, 5.539], [0.724, 1.404, 5.563], [2.316, 2.648, 10.158], [3.628, 2.777, 23.77], [5.378, 3.893, 24.051], [0.131, 5.304, 23.569], [5.371, 5.264, 25.52], [2.105, 9.388, 21.983], [7.152, 0.281, 21.451], [7.041, 5.629, 21.435], [7.131, 1.31, 25.161], [7.128, 0.054, 23.579], [1.32, 1.354, 21.323], [1.877, 0.014, 25.533], [5.52, 2.888, 20.087], [7.125, 8.028, 23.762], [5.403, 9.218, 21.951], [8.817, 6.602, 21.485], [9.464, 7.561, 18.182], [3.811, 8.236, 21.076], [3.356, 0.881, 21.567], [0.329, 6.131, 21.578], [0.186, 10.103, 21.37], [3.616, 5.304, 23.569], [10.413, 2.933, 21.092], [8.882, 3.892, 24.054], [8.875, 5.267, 25.521], [0.174, 4.952, 20.02], [5.44, 4.081, 21.945], [8.883, 0.015, 25.531], [5.378, 0.015, 25.534], [5.376, 9.145, 24.061], [3.541, 4.879, 21.386], [3.625, 0.053, 23.577], [5.856, 6.288, 17.046], [0.13, 2.777, 23.772], [3.622, 6.555, 25.155], [1.878, 3.895, 24.058], [8.778, 8.151, 19.943], [0.13, 0.055, 23.573], [0.124, 8.029, 23.765], [5.382, 2.457, 25.58], [1.87, 7.708, 25.584], [10.118, 10.078, 19.393], [8.241, 1.142, 17.064], [7.04, 7.096, 19.827], [3.629, 1.308, 25.161], [6.729, 4.579, 19.72], [8.797, 9.305, 21.935], [2.404, 6.609, 21.307], [1.881, 2.457, 25.588], [5.376, 7.705, 25.583], [8.912, 3.993, 21.954], [5.398, 1.338, 21.551], [7.123, 6.558, 25.15], [7.223, 1.839, 19.953], [7.121, 5.303, 23.565], [5.424, 6.293, 18.93], [8.876, 9.145, 24.057], [0.13, 1.306, 25.161], [3.491, 2.754, 20.709], [4.084, 7.757, 19.154], [8.74, 1.01, 18.933], [7.132, 2.778, 23.767], [8.872, 7.707, 25.582], [1.632, 4.136, 21.974], [5.065, 6.479, 21.335], [1.874, 9.145, 24.058], [3.624, 8.028, 23.771], [0.251, 7.986, 20.702], [9.195, 1.199, 21.359], [1.875, 5.265, 25.531], [8.879, 2.458, 25.588], [3.596, 10.157, 20.087], [0.124, 6.559, 25.154], [10.022, 2.546, 19.169], [1.385, 6.502, 18.455], [6.199, 2.758, 16.388], [8.158, 7.057, 16.202], [4.064, 4.826, 19.402], [8.942, 4.548, 18.225], [2.624, 2.962, 18.313], [10.003, 9.65, 15.12], [9.799, 2.894, 11.541], [0.83, 9.412, 17.307], [3.899, 5.719, 15.788], [2.183, 1.908, 14.757], [7.507, 9.828, 19.686], [4.933, 2.229, 18.298], [8.934, 1.322, 14.893], [5.853, 9.287, 15.224], [2.351, 6.582, 13.212], [5.005, 10.114, 18.199]]}, "structure_after_r2SCAN": {"cell_angstrom": [10.5, 10.5, 31.0], "elements": "O Si O O O Si Si Si Si O O Si O O O O Si O O O O O O Si O Si O O O O O Si O O O O Si O O Si O O Si O Si Si O O O Si Si Si Si O Si Si O Si O O O Si Si O O O O O O O O O O Hf O O O Hf Hf Hf O O O Hf O O O O Hf Hf Hf Hf O Hf Hf O O O O O Hf Hf O O O Hf Hf Hf O O O O O O O Hf O O O O O O O Hf O O Hf Hf Hf O O Hf O O O O Hf O O O O O O Hf O Tl Tl Tl O Tl Tl O Tl Tl Tl Tl O O Tl Tl O Tl", "tags": "100111011111110000011000110101110111101010111000010100011101000001110001222211122121211111112122112221212221222211121112211212122111221122112212111111111111111111", "positions_angstrom": [[5.624, 10.316, 12.339], [4.524, 10.298, 6.075], [1.972, 4.996, 6.621], [3.195, 0.143, 9.824], [3.748, 8.452, 12.11], [4.81, 1.077, 13.019], [3.104, 3.962, 7.192], [9.777, 6.423, 12.398], [5.219, 8.905, 11.647], [0.796, 8.879, 10.378], [8.242, 5.995, 12.673], [0.096, 9.051, 13.8], [3.432, 1.275, 12.163], [7.201, 3.542, 10.923], [4.598, 0.019, 7.713], [3.506, 0.895, 5.412], [0.924, 6.164, 7.087], [7.426, 4.479, 6.468], [9.435, 8.549, 8.785], [10.136, 7.521, 13.49], [5.262, 9.064, 10.011], [1.912, 10.171, 7.017], [0.801, 6.593, 8.656], [9.848, 1.529, 6.42], [1.725, 9.059, 13.656], [6.846, 6.288, 11.918], [3.828, 8.836, 5.851], [2.373, 3.785, 13.389], [4.62, 3.964, 6.524], [2.385, 5.144, 11.066], [4.588, 3.67, 10.803], [0.011, 7.658, 9.62], [3.237, 8.404, 8.37], [5.762, 2.406, 12.808], [5.854, 5.138, 12.525], [4.498, 0.876, 14.556], [2.551, 1.214, 10.822], [7.57, 10.186, 7.669], [0.245, 5.14, 12.6], [2.565, 8.672, 6.895], [9.934, 9.878, 12.52], [9.697, 3.078, 6.826], [1.921, 5.092, 12.654], [6.317, 7.791, 12.106], [5.808, 3.661, 11.826], [2.15, 1.126, 6.295], [9.974, 0.565, 7.733], [9.91, 5.659, 6.703], [6.497, 2.114, 7.056], [3.154, 4.052, 10.183], [7.138, 0.727, 6.485], [10.459, 10.134, 11.024], [8.919, 4.444, 7.174], [8.658, 4.427, 8.793], [4.135, 9.626, 8.998], [7.298, 4.583, 9.661], [3.97, 7.971, 14.743], [2.975, 8.008, 13.501], [6.092, 4.233, 8.671], [1.014, 0.842, 11.161], [2.488, 2.455, 7.191], [8.942, 10.105, 8.551], [6.124, 3.7, 7.127], [1.508, 7.546, 6.413], [8.492, 1.073, 5.64], [7.056, 6.042, 10.312], [9.157, 0.111, 10.111], [9.83, 6.838, 10.827], [3.309, 4.565, 8.657], [6.03, 0.002, 5.539], [0.724, 1.404, 5.563], [2.354, 2.652, 10.128], [3.61, 2.796, 24.009], [5.36, 3.913, 24.29], [0.113, 5.323, 23.808], [5.354, 5.284, 25.759], [2.101, 9.392, 22.213], [7.119, 0.282, 21.7], [7.029, 5.627, 21.68], [7.113, 1.33, 25.399], [7.111, 0.073, 23.818], [1.31, 1.358, 21.555], [1.859, 0.034, 25.771], [5.524, 2.885, 20.331], [7.108, 8.047, 24.0], [5.39, 9.233, 22.186], [8.8, 6.603, 21.727], [9.316, 7.629, 18.362], [3.805, 8.246, 21.328], [3.343, 0.891, 21.81], [0.301, 6.145, 21.816], [0.174, 10.101, 21.612], [3.598, 5.324, 23.808], [10.402, 2.94, 21.336], [8.864, 3.912, 24.293], [8.857, 5.287, 25.76], [0.16, 4.959, 20.261], [5.428, 4.086, 22.172], [8.866, 0.034, 25.77], [5.361, 0.035, 25.773], [5.358, 9.165, 24.3], [3.524, 4.877, 21.628], [3.607, 0.072, 23.816], [5.834, 6.322, 17.276], [0.113, 2.797, 24.01], [3.604, 6.575, 25.394], [1.861, 3.914, 24.296], [8.742, 8.155, 20.194], [0.112, 0.074, 23.812], [0.106, 8.049, 24.003], [5.364, 2.477, 25.819], [1.853, 7.727, 25.823], [10.111, 10.083, 19.634], [8.26, 1.088, 17.31], [7.016, 7.094, 20.085], [3.612, 1.328, 25.399], [6.697, 4.586, 19.949], [8.777, 9.313, 22.171], [2.387, 6.611, 21.49], [1.863, 2.477, 25.827], [5.358, 7.724, 25.821], [8.895, 3.998, 22.186], [5.378, 1.357, 21.809], [7.105, 6.577, 25.389], [7.201, 1.83, 20.194], [7.103, 5.323, 23.804], [5.425, 6.287, 19.166], [8.858, 9.165, 24.296], [0.112, 1.326, 25.4], [3.48, 2.755, 20.906], [4.095, 7.768, 19.398], [8.737, 1.009, 19.203], [7.114, 2.798, 24.006], [8.854, 7.727, 25.82], [1.623, 4.146, 22.209], [5.037, 6.482, 21.573], [1.856, 9.165, 24.297], [3.606, 8.048, 24.009], [0.228, 7.988, 20.919], [9.187, 1.2, 21.577], [1.857, 5.285, 25.77], [8.862, 2.478, 25.826], [3.613, 10.173, 20.324], [0.106, 6.579, 25.393], [9.998, 2.552, 19.411], [1.733, 6.359, 18.787], [6.22, 2.649, 16.605], [8.115, 7.06, 16.377], [3.995, 4.873, 19.618], [9.012, 4.614, 18.464], [2.632, 2.88, 18.551], [10.045, 9.62, 15.167], [9.678, 2.73, 12.241], [0.641, 9.121, 17.588], [4.09, 5.722, 15.8], [2.266, 1.956, 14.94], [7.482, 9.83, 19.937], [4.959, 2.262, 18.504], [9.171, 1.321, 15.288], [5.843, 9.362, 15.339], [2.359, 6.523, 13.262], [4.993, 10.053, 18.428]]}, "run_times": ["melt and quench of 2 cells with the learned potential PET-MAD, 64 runs (162 atoms): 2,665 to 5,609 s each on 4 vCPUs (AMD EPYC, Intel Xeon).", "r²SCAN relaxation, 119 runs (162 atoms): 107 to 829 s each on 16 vCPUs (AMD EPYC, Intel Xeon).", "HSE06 single point, 4 runs (162 atoms): 426 to 900 s each on 16 vCPUs (AMD EPYC, Intel Xeon)."]}